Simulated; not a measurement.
{"formula": "PuO2", "space_group": "Fm-3m", "property": "lattice thermal conductivity", "of": {"temperature_K": 300}, "method": {"name": "the phonons' Boltzmann equation with three-phonon, four-phonon and isotope scattering but none by spins, and wave-like tunnelling between branches, on forces from r²SCAN", "program": "The DFT code, phono3py 4.13 and FourPhonon 1.3, with our own scripts for the force constants", "known_error": "Our test against measurement left out runs that failed such a check."}, "notes": ["Pu is taken as one isotope, and the defects that radioactive decay leaves in a real crystal, which lower its conductivity, are left out.", "Wavevectors q are in the reciprocal axes of the conventional cell.", "The vibrations are calculated without spin–orbit coupling, which can shift them with such heavy atoms.", "We haven't tested the vibrations of any compound of Np, Pu, Am or Cm against measurement.", "The remaining notes are on the crystal's structure and ground state.", "A partly filled 5f shell has several states in r²SCAN, and a calculation can end in one that is up to 0.1 eV per atom above the lowest, with another gap and another ranking of the magnetic orders.", "r²SCAN puts the filled 5f levels of plutonium too high and the empty ones too low, so the real gap may be much wider than r²SCAN's, as it was by 1.5 to 2 eV in our tests of three dioxides.", "With spin–orbit coupling a gap in r²SCAN is usually too narrow, so it needn't be nearer the real one than the gap without.", "r²SCAN can choose the wrong magnetic order, or give one to a crystal that really has none."], "caution": "Some of these results are doubtful; see the notes after them.", "structure": {"cell": {"a": 5.403}, "sites": [["Pu", "4a", 0, 0, 0], ["O", "8c", 0.25, 0.25, 0.25]], "relaxed_in": "r²SCAN", "starting_structure": "a measured one from the Crystallography Open Database"}, "values": {"conductivity_W_per_m_K": null}, "ground_state": {"method": "r²SCAN", "program": "dft", "energy_above_hull_meV_per_atom": 0, "magnetic_order": "antiferromagnetic"}, "notes_on_the_results": {"notes": ["The conductivity isn't settled, since the fitted force constants miss the cubic forces by 40.6%, where the limit is 25%. That is a failure of the fit, which in a magnet or a metal can come of the electrons changing their state as the atoms move.", "The solution itself came to 12.3 W/(m K), as a mean over directions. That and the figures below may be far off, and count as no values. The force constants were fitted to the forces in 70 randomly displaced supercells, with Born charges found by perturbation theory with PBEsol+U, on the crystal as relaxed in that, with a U of 4 eV on Pu.", "The forces are those of the antiferromagnetic state that was calculated, at 0 K. Its spins then have less symmetry than the crystal, so the fit averages the force constants over their domains, and misses the harmonic forces by 9.4%. Heat that the spins carry is left out, and so is their scattering of phonons. That scattering would lower the lattice's part, above all where the spins are disordered. In our test at 300 K, MnF₂, MnO and MnTe, and NiO and Fe₂O₃ with a U, came out at 0.7 to 1.4 times their measured conductivities, but Cr₂O₃ at 3.4 times.", "The heat capacity is 2.61 MJ/(m³ K). In displacements as large as classical thermal motion's, the cubic forces are 14% of the harmonic ones. The strongest bonds set that figure, which says little of a loosely held atom. Over all the modes, most of which carry little heat, the phonons' widths are on average 2.5% of their frequencies. Four-phonon collisions make 2% of the scattering of those that carry the heat.", "Half of the heat is carried by phonons below 98 cm⁻¹, and nine tenths below 339, in a spectrum that reaches 577. Half is carried by free paths of over 14 nm, in modes that hold 6.3% of the heat capacity. Half is carried by phonons that are faster than 2.8 km/s, and half by those that live longer than 5.4 ps. These medians follow whichever modes still carry the heat, so more scattering can raise them.", "By frequency, in steps of 50 cm⁻¹ from zero, the shares of the heat are 22, 29, 18, 3, 2, 7, 10 and 5%, with 3% above 400. By branch, counted from the lowest at each wavevector, the first 6 carry 20, 30, 23, 6, 6 and 9%, and the other 3 together 6%.", "These are the 8 modes with the largest shares of the heat on this mesh of 4,913 wavevectors, each with its number of equivalent wavevectors, its frequency, speed and lifetime, and their joint share: branch 3 at q = (1/17, 1/17, 1/17), ×8, 31 cm⁻¹, 4.9 km/s, 57 ps, 3.6%; branch 1 at q = (1/17, 1/17, 1/17), ×8, 18 cm⁻¹, 2.8 km/s, 85 ps, 1.7%; branch 2 at q = (1/17, 1/17, 1/17), ×8, 18 cm⁻¹, 2.8 km/s, 85 ps, 1.7%; branch 3 at q = (2/17, 0, 0), ×6, 40 cm⁻¹, 5.4 km/s, 31 ps, 1.7%; branch 3 at q = (3/17, 1/17, 1/17), ×24, 62 cm⁻¹, 5.0 km/s, 11 ps, 1.6%; branch 2 at q = (3/17, 1/17, 1/17), ×24, 31 cm⁻¹, 2.9 km/s, 31 ps, 1.5%; branch 1 at q = (3/17, 1/17, 1/17), ×24, 29 cm⁻¹, 2.5 km/s, 40 ps, 1.3%; branch 3 at q = (2/17, 2/17, 0), ×12, 52 cm⁻¹, 4.9 km/s, 18 ps, 1.3%. The modes nearest Γ also stand for the longer waves that the mesh misses, so their shares, and those of the lowest frequencies, depend on the mesh.", "It would be 2% higher without four-phonon scattering, the same with one isotope of each element, and 1% lower by relaxation times, which treat every collision as resisting the flow. Tunnelling between modes gives 3% of it, or 0.34 W/(m K), which is left out of the shares of the heat above. Our own correction for the longest sound waves, which phono3py's mesh samples poorly, gives 5% of the conductivity. In grains of 100 nm, whose walls scatter every phonon, it is 9.60 W/(m K), or 78% as much. That includes 0.32 W/(m K) of tunnelling, which was calculated again with the walls' scattering added to the modes' widths. Of the heat in those grains, tunnelling aside, half is carried below 116 cm⁻¹ and nine tenths below 352, and the lowest three branches carry 66%.", "By the fitted force constants, the lowest optical mode at Γ is 310 cm⁻¹, with 88% of its kinetic energy on O and 12% on Pu; and the lowest mode of the waves that double the cell, at L, is 101 cm⁻¹, moving the atoms mostly across the wavevector, with 98% of its kinetic energy on Pu. A mode can be low because its atoms are heavy, so these shares needn't show which atom is held most loosely.", "Its harmonic spectrum, by frozen waves, isn't settled, since shifts of the atoms by about 0.003 Å changed the energy or the moments by more than harmonic forces allow. So its stability isn't known, and the same may have spoilt the numbers here.", "The remaining notes are on the crystal's structure and ground state.", "The ground state's moments on plutonium are the spins alone, without the orbital moments that spin–orbit coupling brings. The real moments on plutonium, and their order, may be quite different, or they may vanish.", "A distortion to a lower symmetry strains the crystal by up to 0.9% and shifts atoms by up to 0.03 Å, which is averaged out in the structure that is given."]}, "run_times": {"this_property": ["Drawing of randomly displaced supercells: 1 s on 4 vCPUs (Intel Xeon).", "r²SCAN single point, 72 runs (spin-polarised): from 2.8 min (18 atoms, 4×4×4 k-mesh) to 26 min (30 atoms, 48 k-points) on 16 vCPUs (AMD EPYC), summing to 11 h.", "r²SCAN single point, 2 runs (18 atoms, 3×3×3 k-mesh, spin-polarised): 6.0 to 6.2 min each on 4 vCPUs (AMD EPYC).", "r²SCAN single point, with its SCF unconverged, 2 runs (spin-polarised): 3.0 min (18 atoms, 72 k-points) and 6.6 min (30 atoms, 48 k-points) on 16 vCPUs (AMD EPYC).", "PBEsol+U single point, 5 runs (6 atoms, spin-polarised): from 4 s (64 k-points, light settings) to 11 s (500 k-points) on 4 vCPUs (AMD EPYC), summing to 31 s.", "PBEsol+U search for the lowest filling of the orbitals, 2 runs (6 atoms, 32 k-points, spin-polarised, light settings): 3 s to 3.0 min each on 4 vCPUs (AMD EPYC).", "PBEsol+U relaxation (6 atoms, 108 k-points, spin-polarised, 5 steps): 16 s on 4 vCPUs (AMD EPYC).", "PBEsol+U single point with band energies, 3 runs (6 atoms, 500 k-points, spin-polarised): from 10 s (bands at 11 k-points) to 13 s (bands at 99 k-points) on 4 vCPUs (AMD EPYC), summing to 35 s.", "PBEsol+U DFPT permittivity and Born charges with their ground state (6 atoms, 196 k-points, 256-point k-mesh for the field's response in a reduced basis, 672-point k-mesh for the sum of the electric susceptibility, spin-polarised): 3.1 min on 4 vCPUs (AMD EPYC).", "phono3py and FourPhonon, phonon Boltzmann transport with three-phonon scattering and randomly sampled four-phonon processes, after a fit of force constants to given forces (3 atoms, 4,913 three-phonon q-points): 1.8 min on 16 vCPUs (AMD EPYC).", "Together these used 175 vCPU-hours."]}}